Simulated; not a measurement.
{"formula": "Sr5Ge3F", "space_group": "I4/mcm", "property": "plasma frequency and Fermi velocity", "method": {"name": "r²SCAN", "program": "The DFT code and BoltzTraP2 26.3.1", "known_error": "In our tests on 28 metals, its plasma frequencies missed the measured ones by 13% in the median and were mostly too high, most of all in the magnets Fe and FeSn, at 1.7 and 2.6 times the measured."}, "notes": ["BoltzTraP2 interpolated the bands from 105 irreducible k-points. The sums over the Fermi surface are at 300 K, without spin–orbit coupling. The plasma frequency is Drude's, unscreened. All electrons are taken to have one mean free path λ, which isn't calculated. Correlations that make electrons heavier are left out.", "These are the figures of the magnetic order that is given, and can change much with that order."], "caution": "The crystal's structure or ground state is in some doubt; see the notes after the results.", "values": {"plasma_frequency_eV": 1.06, "rms_fermi_velocity_1e5_m_per_s": 1.69, "resistivity_times_mean_free_path_1e-16_ohm_m2": 81.3, "lowest_plasma_frequency_eV": 0.93, "highest_plasma_frequency_eV": 1.27, "resistivity_times_mean_free_path_along_best_axis_1e-16_ohm_m2": 54.6, "resistivity_times_mean_free_path_along_worst_axis_1e-16_ohm_m2": 108, "spin_polarisation_of_current_percent": -79}, "structure": {"cell": {"a": 8.142, "c": 15.67}, "sites": [["Sr", "4c", 0, 0, 0], ["Sr", "16l", 0.1666, 0.6666, 0.15], ["Ge", "4a", 0, 0, 0.25], ["Ge", "8h", 0.3891, 0.8891, 0], ["F", "4b", 0, 0.5, 0.25]], "relaxed_in": "r²SCAN", "starting_structure": "a calculated one from the Alexandria database"}, "ground_state": {"method": "r²SCAN", "program": "dft", "energy_above_hull_meV_per_atom": 2, "magnetic_order": "ferromagnetic"}, "notes_on_the_results": {"notes": ["The plasma frequency is 0.93 eV in the ab plane and 1.27 along c, with a root mean square of 1.06.", "The resistivity times λ is 108 × 10⁻¹⁶ Ω m² in the ab plane and 54.6 along c, with a harmonic mean of 81.3.", "The mean plasma frequency is 0.34 eV for the majority spin and 1.00 eV for the minority spin, which add in squares. In these sums the two spins have 0.08 and 0.35 states per eV and atom, with root-mean-square velocities of 1.25 and 1.78 × 10⁵ m/s. With one relaxation time, the current's spin polarisation is 79%, in favour of the minority spin.", "The remaining notes are on the crystal's structure and ground state.", "DFT often gives a metal weak moments that the real one lacks, so this one's may not be real."]}, "run_times": {"this_property": ["r²SCAN single point with band energies, 5 runs (18 atoms, 200 k-points, spin-polarised): from 21 s (bands at 20 k-points) to 2.2 min (bands at 320 k-points) on 16 vCPUs (AMD EPYC), summing to 6.0 min.", "BoltzTraP2, band interpolation and Boltzmann transport, 3 runs (18 atoms, 14 bands): from 2 s (20 irreducible k-points) to 3 s (50 irreducible k-points) on 4 vCPUs (Intel Xeon), summing to 7 s.", "Together these used 97 vCPU-minutes."]}}